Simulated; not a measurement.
{"formula": "Na2Se", "space_group": "Fm-3m", "property": "lattice thermal conductivity", "of": {"temperature_K": 600}, "method": {"name": "the phonons' Boltzmann equation with three-phonon, four-phonon and isotope scattering, and wave-like tunnelling between branches, on forces from r²SCAN+rVV10", "program": "The DFT code, phono3py 4.13 and FourPhonon 1.3, with our own scripts for the force constants", "known_error": "In our tests near 300 K, some in PBEsol, crystals that were too anharmonic for this method or had imaginary modes came out at 0.3 to 4 times the measured value."}, "notes": ["Wavevectors q are in the reciprocal axes of the conventional cell.", "The remaining notes are on the crystal's structure and ground state.", "The gap in r²SCAN+rVV10 is typically 20 to 30% too narrow, by our tests."], "caution": "Some of these results are doubtful; see the notes after them.", "values": {"conductivity_W_per_m_K": null}, "structure": {"cell": {"a": 6.751}, "sites": [["Na", "8c", 0.25, 0.25, 0.25], ["Se", "4a", 0, 0, 0]], "relaxed_in": "r²SCAN+rVV10", "starting_structure": "a measured one from the Crystallography Open Database"}, "ground_state": {"method": "r²SCAN+rVV10", "program": "dft", "energy_above_hull_meV_per_atom": 0, "magnetic_order": "none"}, "notes_on_the_results": {"notes": ["The conductivity isn't settled, since in displacements as large as thermal motion's at 600 K the cubic forces are 38.2% of the harmonic ones, and we trust force constants of the lattice at rest only up to 30%. Its phonons' widths are on average 4.7% of their frequencies. The fitted force constants give no imaginary phonon.", "The solution itself came to 2.50 W/(m K), as a mean over directions. That and the figures below may be far off, and count as no values. In our tests, crystals that were too anharmonic mostly came out at 0.4 to 0.9 times their measured conductivities, but CuI at 4 times. The force constants were fitted to the forces in 70 randomly displaced supercells, with Born charges found by perturbation theory with r²SCAN.", "The heat capacity is 1.60 MJ/(m³ K). In displacements as large as classical thermal motion's, the cubic forces are 38% of the harmonic ones. The strongest bonds set that figure, which says little of a loosely held atom. Over all the modes, most of which carry little heat, the phonons' widths are on average 4.7% of their frequencies, and would be 2.7% without four-phonon scattering. Four-phonon collisions make 21% of the scattering of those that carry the heat.", "Half of the heat is carried by phonons below 62 cm⁻¹, and nine tenths below 154, in a spectrum that reaches 234. Half is carried by free paths of over 7.0 nm, in modes that hold 3.1% of the heat capacity. Half is carried by phonons that are faster than 2.2 km/s, and half by those that live longer than 3.1 ps. These medians follow whichever modes still carry the heat, so more scattering can raise them.", "By frequency, in steps of 20 cm⁻¹ from zero, the shares of the heat are 10, 22, 16, 15, 13, 6, 4, 5 and 5%, with 3% above 180. By branch, counted from the lowest at each wavevector, the first 6 carry 31, 26, 27, 3, 4 and 5%, and the other 3 together 5%.", "These are the 8 modes with the largest shares of the heat on this mesh of 4,913 wavevectors, each with its number of equivalent wavevectors, its frequency, speed and lifetime, and their joint share: branch 2 at q = (1/17, 1/17, 1/17), ×8, 13 cm⁻¹, 2.5 km/s, 100 ps, 4.2%; branch 1 at q = (1/17, 1/17, 1/17), ×8, 13 cm⁻¹, 2.5 km/s, 100 ps, 4.2%; branch 3 at q = (2/17, 0, 0), ×6, 25 cm⁻¹, 4.2 km/s, 42 ps, 3.5%; branch 3 at q = (1/17, 1/17, 1/17), ×8, 21 cm⁻¹, 4.2 km/s, 24 ps, 3.0%; branch 1 at q = (2/17, 2/17, 0), ×12, 20 cm⁻¹, 2.4 km/s, 62 ps, 2.8%; branch 3 at q = (3/17, 1/17, 1/17), ×24, 41 cm⁻¹, 4.1 km/s, 9.1 ps, 2.2%; branch 1 at q = (3/17, 3/17, 1/17), ×24, 31 cm⁻¹, 2.3 km/s, 27 ps, 1.8%; branch 2 at q = (3/17, 1/17, 1/17), ×24, 24 cm⁻¹, 2.5 km/s, 16 ps, 1.4%. The modes nearest Γ also stand for the longer waves that the mesh misses, so their shares, and those of the lowest frequencies, depend on the mesh. The four-phonon rates are sampled at random, so the lifetime and share of a mode that is scattered mostly that way can be far off.", "It would be 37% higher without four-phonon scattering, 1% higher with one isotope of each element, and 2% lower by relaxation times, which treat every collision as resisting the flow. Tunnelling between modes gives 6% of it, or 0.15 W/(m K), which is left out of the shares of the heat above. Our own correction for the longest sound waves, which phono3py's mesh samples poorly, gives 8% of the conductivity. In grains of 100 nm, whose walls scatter every phonon, it is 2.00 W/(m K), or 80% as much. That includes 0.15 W/(m K) of tunnelling, which was calculated again with the walls' scattering added to the modes' widths. Of the heat in those grains, tunnelling aside, half is carried below 75 cm⁻¹ and nine tenths below 160, and the lowest three branches carry 80%. Tunnelling isn't calculated again for the mean values without four-phonon scattering and with one isotope of each element, but is held at 0.15 W/(m K).", "By the fitted force constants, the lowest optical mode at Γ is 168 cm⁻¹, with 63% of its kinetic energy on Na and 37% on Se; and the lowest mode of the waves that double the cell, at L, is 69 cm⁻¹, moving the atoms mostly across the wavevector, with 76% of its kinetic energy on Se and 24% on Na. A mode can be low because its atoms are heavy, so these shares needn't show which atom is held most loosely.", "At 600 K its phonons are strongly damped. Heat then also shifts their frequencies, which is left out, and can change the value by a third or more.", "A separate calculation of its harmonic spectrum, by frozen waves, found no imaginary mode at its own wavevectors.", "The remaining notes are on the crystal's structure and ground state.", "Learned potentials relaxed some other structures of this formula and put them higher, and DFT didn't calculate them, so one may still be lower."]}, "run_times": {"this_property": ["Drawing of randomly displaced supercells: 1 s on 4 vCPUs (AMD EPYC).", "r²SCAN+rVV10 single point, 40 runs: from 6 s (30 atoms, 2×2×2 k-mesh) to 19 s (30 atoms, 30 k-points) on 16 vCPUs (AMD EPYC), summing to 6.3 min.", "r²SCAN+rVV10 single point, 34 runs: from 11 s (24 atoms, 2×2×2 k-mesh) to 21 s (21 atoms, 16 k-points) on 4 vCPUs (AMD EPYC), summing to 8.6 min.", "r²SCAN DFPT permittivity and Born charges with their ground state (3 atoms, 6×6×6 k-mesh, further k-points of its own for the field's response): 9 s on 4 vCPUs (AMD EPYC).", "phono3py and FourPhonon, phonon Boltzmann transport with three-phonon scattering and randomly sampled four-phonon processes, after a fit of force constants to given forces (3 atoms, 4,913 three-phonon q-points): 85 s on 16 vCPUs (AMD EPYC).", "Together these used 2.6 vCPU-hours."]}}